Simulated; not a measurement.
{"film": "amorphous Ga–Zn oxide (Ga:Zn = 5:1)", "defect": "one added H", "method": "Plane-wave PAW DFT in VASP 6.6.1, with the potentials In_d, Ga_d_GW, Zn, O and H, at 450 eV, in a periodic amorphous cell of about 72 metal atoms, made self-consistent at the one k-point (¼, ¼, ¼). Each run begins with a rough one in PBEsol, which in a charged cell gives a BRMIX warning, as it starts from neutral atoms. Every run is a single point at a structure that r²SCAN relaxed in our DFT code, in a cell that a learned potential had quenched. A defect's structure is a minimum from a search about one site. It needn't be the lowest there, nor its charge the stable one. The cell has one defect for about 100 O, and a uniform background cancels any charge. Its O are matched to the perfect film's by the least movement, which also names any vacant site, and a distance from the defect is from the nearest of that site and its H. r²SCAN and LAK are meta-GGAs, and HSE06 is a screened hybrid. A quadrupole coupling, as NMR sees it, is C_Q = eQV_zz/h, where V_zz is the largest principal value in size of the electric field gradient at the nucleus, with the atoms at rest and no spin. η is that tensor's asymmetry, from 0 to 1, and near 1 the sign of C_Q means little. Q is 2.85783 for ²H, −25.58 for ¹⁷O, 772 for ¹¹⁵In, 107 for ⁷¹Ga and 122 for ⁶⁷Zn, in mb (Pyykkö, Mol. Phys. 116, 1328, 2018), the last good to 8%. The cores are frozen, so their polarisation is left out. The atoms described are any H, any hydroxyl's O, the nearest metal to any H on metal and, where electrons are trapped, the nearby metal or pair of metals whose spheres gain most s electrons in r²SCAN. Beside an H, those must also match the metals that hold the electrons in our DFT code. If that leaves no O or no metal, the most changed one is added, which is that within 4 Å whose 1s level the defect moves most, up or down. In, Ga and Zn count as bonded to O within 2.65, 2.35 and 2.5 Å, and to H within 2.45, 2.2 and 2.25, and H to O within 1.3.", "film's_making": "The film is modelled by 8 cubic, periodic and stoichiometric cells of 174 atoms, with no surface and no hydrogen of their own. A learned potential cooled each from a melt, at 10 K/ps from 1,900 to 700 K, at no pressure. r²SCAN relaxed the cells to zero pressure, though a cube keeps a shear stress of about 1 GPa, and aged them: it put a vacancy (neutral, and +2) or a proton at each O, or a hydride beside each metal atom, relaxed, undid that and relaxed again, and kept any form that was over 0.04 eV lower with no O–O or metal–metal bond. A wider search can still find lower ones. A sputtered or ALD film isn't made so, and its structure may differ.", "known_errors": "Against PySCF's r²SCAN with all electrons in 11 small molecules, the gradients at In, Ga and Zn were on average 10 to 12% too small with the usual potentials, and 2 to 4% with semicore ones, which free the next s and p shells. With either they were about 4% too small at O, and 3% too large at H. In four cells of amorphous InGaZnO₄, semicore potentials raised In's by 10%, Ga's by 9% and Zn's by 4%. No value here is corrected for that. In five defects' cells with the usual potentials, a cutoff of 600 eV or four k-points moved an element's in r²SCAN by under 1% on average. No larger cell was tried, and no second code has repeated a film.", "lab_check": "Against seven measured couplings of Zn, Ga and O in crystalline oxides and hydroxides, r²SCAN's median miss was 20%, which misses our bar of 15%, LAK's 20% and HSE06's 18%. r²SCAN's were 20 to 26% too small at three Ga, 43% at the one Zn, and up to 17% too large at three O. With semicore potentials, which we tried afterwards, its median miss was 18%. We found none at In or H, or in a film.", "series": "Quadrupole couplings: added H atoms in amorphous Ga–Zn oxide (Ga:Zn = 5:1)", "cell": {"name": "cell 6, site 129", "atoms_with_no_defect": "Ga60 Zn12 O102", "side_Å": 12.78, "film's_density_g/cm³": 5.2}, "charge": "−1", "hydrogen_is": "a hydroxyl", "atoms_within_4_Å_of_the_defect_or_described_below,_by_their_numbers_in_this_cell,_xyz_in_Å": "H 174: 0.00 0.00 0.00; O 127: 0.26 0.93 -0.10; O 120: -1.28 -1.23 0.73; Ga 47: -0.01 -1.30 2.13; Ga 35: -0.42 2.05 1.40; Ga 11: -2.35 0.60 -0.74; Zn 64: 2.34 1.06 -0.22; O 169: 1.73 -1.28 1.70; O 156: -2.23 1.30 1.01; O 165: -1.83 -0.38 -2.24; O 112: 1.00 1.30 2.45; O 123: 0.82 -0.43 -2.93; O 81: 2.84 -0.87 -0.81; Ga 4: 0.84 1.42 -2.74; Zn 71: 2.01 -2.53 -0.03; Ga 37: -1.47 -2.89 -0.13; O 129: 0.24 -3.23 -0.66; Ga 59: -2.52 -0.12 2.23; Ga 8: -0.57 2.95 -1.57; O 162: -1.00 -0.26 3.25; O 151: -0.58 3.57 0.25; O 132: -2.40 2.35 -1.47; O 90: 2.40 2.84 0.65; O 82: 2.63 1.52 -2.25; Ga 7: -0.68 -1.37 -3.60; Ga 19: 2.75 -0.17 2.83; Zn 68: 2.57 -1.22 -2.74", "about_this_form": ["Its H is bonded as at charge +1, and metals nearby trap the two further electrons. Except in Ga-rich films with no In, such forms nearly always lie over their site's form at +1 in HSE06, even with the Fermi level at the conduction edge."], "nuclei": [{"nucleus": "²H of atom 174", "is": "a hydroxyl's H", "neighbours_(and_how_many_O_each_metal_has)": "nearest O at 0.974 and 1.92 Å; its O has Ga at 1.99 Å (5 O), Zn at 2.09 Å (5 O)", "C_Q_MHz": {"r²SCAN": 0.265, "LAK": 0.265, "HSE06": 0.267}, "η": {"r²SCAN": 0.02, "LAK": 0.02, "HSE06": 0.02}}, {"nucleus": "¹⁷O of atom 127", "is": "a hydroxyl's O", "neighbours_(and_how_many_O_each_metal_has)": "Ga at 1.99 Å (5 O), Zn at 2.09 Å (5 O); H at 0.974 Å", "from_the_defect_Å": 0.97, "in_the_perfect_film": "Ga at 1.85 Å (4 O), Ga at 1.85 Å (4 O), Ga at 2.06 Å (6 O)", "moved_from_there_Å": 1.2, "in_the_perfect_film_in_r²SCAN": {"C_Q_MHz": 4.52, "η": 0.21}, "C_Q_MHz": {"r²SCAN": -5.89, "LAK": -6.18, "HSE06": -5.93}, "η": {"r²SCAN": 0.72, "LAK": 0.66, "HSE06": 0.73}}, {"nucleus": "⁷¹Ga of atom 8", "is": "a metal with a share of the trapped electrons", "neighbours": "O at 1.92, 1.93 and 1.96 Å; nearest metal Ga at 2.39 Å", "from_the_defect_Å": 3.39, "in_the_perfect_film": "O at 1.83, 1.84, 1.85 and 1.86 Å; nearest metal Ga at 2.92 Å", "moved_from_there_Å": 0.55, "s_electrons_gained_in_r²SCAN": 0.14, "in_the_perfect_film_in_r²SCAN": {"C_Q_MHz": 11.4, "η": 0.09}, "C_Q_MHz": {"r²SCAN": -30.6, "LAK": -32.3, "HSE06": -31.9}, "η": {"r²SCAN": 0.17, "LAK": 0.16, "HSE06": 0.17}}, {"nucleus": "⁷¹Ga of atom 4", "is": "a metal with a share of the trapped electrons", "neighbours": "O at 1.85, 1.86 and 1.90 Å; nearest metal Ga at 2.39 Å", "from_the_defect_Å": 3.2, "in_the_perfect_film": "O at 1.80, 1.81, 1.85 and 1.88 Å; nearest metal Ga at 2.96 Å", "moved_from_there_Å": 0.42, "s_electrons_gained_in_r²SCAN": 0.08, "in_the_perfect_film_in_r²SCAN": {"C_Q_MHz": -11.7, "η": 0.73}, "C_Q_MHz": {"r²SCAN": -21.9, "LAK": -23.2, "HSE06": -23.1}, "η": {"r²SCAN": 0.73, "LAK": 0.69, "HSE06": 0.7}}], "other_atoms_within_4_Å": {"columns": "the atom (and its neighbours), its distance from the defect in Å, C_Q in MHz in the perfect film in r²SCAN, the same here in r²SCAN, LAK and HSE06, and η here in r²SCAN", "rows": ["O 120 (Ga3) 1.92 4.70 3.67 3.47 3.80 0.73", "Ga 47 (4 O) 2.50 -28.4 -23.3 -23.4 -24.4 0.39", "Ga 35 (5 O, was 4 O) 2.52 -18.7 18.9 19.0 19.5 0.37", "Ga 11 (4 O, was 6 O) 2.53 -19.4 24.6 24.9 25.3 0.84", "Zn 64 (5 O) 2.58 31.5 -18.1 -18.6 -18.6 0.49", "O 169 (Ga2Zn) 2.74 5.72 5.41 5.15 5.51 0.75", "O 156 (Ga3) 2.77 3.37 2.73 2.59 2.85 0.26", "O 165 (Ga3) 2.92 4.38 5.07 4.74 5.28 0.85", "O 112 (Ga3Zn, was Ga2Zn) 2.95 -3.81 -2.75 -2.69 -2.79 0.84", "O 123 (Ga2Zn) 3.07 4.91 5.53 5.17 5.70 0.36", "O 81 (GaZn3) 3.08 -2.67 -2.45 -2.40 -2.49 0.80", "Zn 71 (5 O) 3.23 18.5 21.5 22.0 21.9 0.57", "Ga 37 (4 O) 3.25 -21.8 -18.9 -18.8 -19.6 0.47", "O 129 (GaZn2) 3.30 5.41 5.35 4.89 5.56 0.69", "Ga 59 (5 O, was 4 O) 3.37 -20.8 -21.0 -21.1 -21.8 0.64", "O 162 (Ga3) 3.41 4.66 4.55 4.32 4.66 0.40", "O 151 (Ga3) 3.62 6.12 6.18 5.88 6.36 0.20", "O 132 (Ga3) 3.67 3.94 4.75 4.51 4.93 0.55", "O 90 (GaZn2) 3.78 5.02 5.26 4.92 5.37 0.45", "O 82 (Ga2Zn) 3.78 -5.01 -4.39 -4.13 -4.57 0.95", "Ga 7 (5 O) 3.91 7.6 -6.8 -6.9 -7.1 0.83", "Ga 19 (6 O, was 5 O) 3.95 -19.6 -19.3 -19.6 -19.9 0.70", "Zn 68 (4 O) 3.95 -15.0 -17.1 -17.4 -17.9 0.85"]}, "run_times": ["r²SCAN ground state, with core levels and field gradients, in VASP, 2 runs (174 to 175 atoms): 408 to 467 s each on 16 vCPUs (AMD EPYC).", "LAK ground state, with core levels and field gradients, in VASP (175 atoms): 1,715 s on 16 vCPUs (AMD EPYC).", "HSE06 ground state, with core levels and field gradients, in VASP (175 atoms): 3,369 s on 16 vCPUs (Intel Xeon)."]}